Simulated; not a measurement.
{"series": "Core levels of the products of the adsorption of the compounds MF6 on bare bixbyite In₂O₃(111)", "what_changes": "the central atom M", "about": "These values are gathered from the members' own records, and the series may have further members that aren't given here. A pair of members is compared in the methods that have both. The methods disagree on it if two put it in opposite orders, each by more than any stated margin, and it's otherwise too close to tell if one is within that margin. Signs are counted likewise. A percentage is null where the mean size is within the margin. Agreement between methods doesn't show that they're right.", "quantities": [{"quantity": "F 1s binding energy from the clean face's vacuum level, in eV", "methods_and_checks": ["Plane-wave PAW DFT in VASP 6.6.1, as the difference of total energies with and without a core hole, corrected on a surface for the hole's periodic images. Each functional takes the same structure, which r²SCAN+rVV10 in our DFT code relaxed, mostly from a learned potential's proposal. Each element's binding energies are tied to one measured line, so the functionals' agreement on their size shows little, and it's their changes between members that test them. The runs have a frozen core, and on our test molecules r²SCAN's 2p shifts of Al, Si, P and S were on average 6 to 7% larger than all-electron PySCF's, by up to 0.6 eV, and some metals' were off by as large a share or more. A small shift whose initial- and final-state parts nearly cancel can be off by a larger one. A member with unlike atoms of an element gives the sort that its note names. Unless the quantity names an element, that atom can be of another element from one member to the next, as the one that binds comes first. Outside metals each face has its own zero, its vacuum level, so a change of binding energy between faces includes that of their potentials, and spectra wouldn't show it as it stands. Members can differ in their site and coverage, and their own records have the known errors."], "members": [{"member": "MoF6", "note": "1s of F, bonded to 3 In of the surface; its sort is unchecked against measurements", "r²SCAN": 689.65, "HSE06": 689.53, "PBEsol": 689.59}, {"member": "WF6", "note": "1s of F, bonded to 3 In of the surface; its sort is unchecked against measurements", "r²SCAN": 689.64, "HSE06": 689.51, "PBEsol": 689.58}], "agreement": {"margin": 0.1, "all methods": {"on_each_member's_sign": {"agree": 2, "disagree": 0}, "on_each_pair's_order": {"agree": 0, "disagree": 0, "too_close_to_tell": 1}}, "HSE06 against r²SCAN": {"on_each_member's_sign": {"agree": 2, "disagree": 0}, "on_each_pair's_order": {"agree": 0, "disagree": 0, "too_close_to_tell": 1}, "mean_difference": -0.125, "mean_absolute_difference_as_percent_of_the_mean_size": 0.0, "mean_absolute_difference_in_changes_between_members_as_percent_of_their_mean_size": null}, "PBEsol against r²SCAN": {"on_each_member's_sign": {"agree": 2, "disagree": 0}, "on_each_pair's_order": {"agree": 0, "disagree": 0, "too_close_to_tell": 1}, "mean_difference": -0.06, "mean_absolute_difference_as_percent_of_the_mean_size": 0.0, "mean_absolute_difference_in_changes_between_members_as_percent_of_their_mean_size": null}}}, {"quantity": "shift from the substrate's own line, of a surface atom that the species has changed, in eV", "methods_and_checks": ["Plane-wave PAW DFT in VASP 6.6.1, as the difference of total energies with and without a core hole, corrected on a surface for the hole's periodic images. Each functional takes the same structure, which r²SCAN+rVV10 in our DFT code relaxed, mostly from a learned potential's proposal. Each element's binding energies are tied to one measured line, so the functionals' agreement on their size shows little, and it's their changes between members that test them. The runs have a frozen core, and on our test molecules r²SCAN's 2p shifts of Al, Si, P and S were on average 6 to 7% larger than all-electron PySCF's, by up to 0.6 eV, and some metals' were off by as large a share or more. A small shift whose initial- and final-state parts nearly cancel can be off by a larger one. A member with unlike atoms of an element gives the sort that its note names. Unless the quantity names an element, that atom can be of another element from one member to the next, as the one that binds comes first. Outside metals each face has its own zero, its vacuum level, so a change of binding energy between faces includes that of their potentials, and spectra wouldn't show it as it stands. Members can differ in their site and coverage, and their own records have the known errors."], "members": [{"member": "MoF6", "note": "3d5/2 of surface In bonded to 5 O, and to F of the species; its sort is unchecked against measurements", "r²SCAN": 0.2, "HSE06": 0.21, "PBEsol": 0.2}, {"member": "WF6", "note": "3d5/2 of surface In bonded to 5 O, and to F of the species; the mean of 1 at -0.10 and 2 at 0.22 in r²SCAN; its sort is unchecked against measurements", "r²SCAN": 0.12, "HSE06": 0.11, "PBEsol": 0.12}], "agreement": {"margin": 0.1, "all methods": {"on_each_member's_sign": {"agree": 2, "disagree": 0}, "on_each_pair's_order": {"agree": 0, "disagree": 0, "too_close_to_tell": 1}}, "HSE06 against r²SCAN": {"on_each_member's_sign": {"agree": 2, "disagree": 0}, "on_each_pair's_order": {"agree": 0, "disagree": 0, "too_close_to_tell": 1}, "mean_difference": 0.0, "mean_absolute_difference_as_percent_of_the_mean_size": 6.2, "mean_absolute_difference_in_changes_between_members_as_percent_of_their_mean_size": null}, "PBEsol against r²SCAN": {"on_each_member's_sign": {"agree": 2, "disagree": 0}, "on_each_pair's_order": {"agree": 0, "disagree": 0, "too_close_to_tell": 1}, "mean_difference": 0.0, "mean_absolute_difference_as_percent_of_the_mean_size": 0.0, "mean_absolute_difference_in_changes_between_members_as_percent_of_their_mean_size": null}}}]}